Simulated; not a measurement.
{"formula": "FrCo5Se8", "space_group": "C2/m", "property": "electric field gradients and quadrupole couplings", "method": {"name": "r²SCAN", "program": "dft", "known_error": "In our tests on 74 crystals, 83 quadrupole couplings of various elements lay typically 10% from the measured ones, and within 25% four times in five, though small ones can be far off."}, "notes": ["The gradients are for atoms at rest. Vzz is the tensor's principal value of largest size. A coupling is the size of eQVzz/h, for the isotope's tabulated quadrupole moment Q (Stone, IAEA, INDC(NDS)-0833, 2021). A site's number counts its element's sites in the structure's order.", "We haven't compared a gradient at Fr with measurement, so the known error doesn't cover it.", "The values leave out spin–orbit coupling.", "The remaining notes are on the crystal's structure and ground state.", "Nearly all the compounds of Fr from which the hull is built are copies of like elements' compounds, so a missing competing phase is likelier than usual."], "caution": "Some of these results are doubtful; see the notes after them.", "values": {"sites": {"Fr": {"Vzz_1e21_V_per_m2": 17.3, "asymmetry": 0.86}, "Co1": {"Vzz_1e21_V_per_m2": -4.65, "asymmetry": 0.54, "Vzz_axis": "towards a neighbouring Se", "isotope": "59Co", "quadrupole_coupling_size_MHz": 47.3, "highest_NQR_line_MHz": 9.82}, "Co2": {"Vzz_1e21_V_per_m2": -0.95, "asymmetry": 0.63, "Vzz_axis": "at 38° to its shortest bond (to Se)", "isotope": "59Co", "quadrupole_coupling_size_MHz": 9.66, "highest_NQR_line_MHz": 1.98}, "Co3": {"Vzz_1e21_V_per_m2": -1.56, "asymmetry": 0.62, "Vzz_axis": "at 39° to its shortest bond (to Se)", "isotope": "59Co", "quadrupole_coupling_size_MHz": 15.9, "highest_NQR_line_MHz": 3.26}, "Se1": {"Vzz_1e21_V_per_m2": 5.06, "asymmetry": 0.14}, "Se2": {"Vzz_1e21_V_per_m2": -6.65, "asymmetry": 0.08}, "Se3": {"Vzz_1e21_V_per_m2": -8.23, "asymmetry": 0.21}, "Se4": {"Vzz_1e21_V_per_m2": 7.92, "asymmetry": 0.8}}}, "structure": {"cell": {"a": 18.383, "b": 3.559, "c": 8.669, "beta": 105.2}, "sites": [["Fr", "2a", 0, 0, 0], ["Co", "2d", 0, 0.5, 0.5], ["Co", "4i", 0.1618, 0, 0.4885], ["Co", "4i", 0.2053, 0, 0.8257], ["Se", "4i", 0.0754, 0, 0.6425], ["Se", "4i", 0.2591, 0, 0.3436], ["Se", "4i", 0.3218, 0, 0.0179], ["Se", "4i", 0.4084, 0, 0.6508]], "relaxed_in": "r²SCAN", "starting_structure": "a guess, made by putting other elements into another crystal's structure, with its cell estimated from like compounds, by learned potentials and a fit to DFT's volumes"}, "ground_state": {"method": "r²SCAN", "program": "dft", "energy_above_hull_meV_per_atom": 35, "magnetic_order": "none"}, "notes_on_the_results": {"notes": ["By Löwdin's projections, Co1's d orbitals hold 7.82 electrons, and dxy + dx²−y² − (dxz + dyz)/2 − dz² is −0.08, with z along the axis of Vzz; Co2's d orbitals hold 7.83 electrons, and dxy + dx²−y² − (dxz + dyz)/2 − dz² is 0.00, with z along the axis of Vzz; Co3's d orbitals hold 7.83 electrons, and dxy + dx²−y² − (dxz + dyz)/2 − dz² is −0.03, with z along the axis of Vzz. These counts move charge from anions to cations, so they compare only between sites with like neighbours, and to about 0.03 electron. A positive imbalance makes Vzz more positive, but uneven p orbitals, which aren't counted, often outweigh it.", "At Fr, Se1, Se2, Se3 and Se4, a coarser mesh of k-points may change the gradient by up to a quarter, or by 0.04 × 10²¹ V/m² where it is small.", "Where the asymmetry is near 1, Vzz's sign and axis say little.", "The remaining notes are on the crystal's structure and ground state.", "The ground state's bands, in r²SCAN, touch or overlap only slightly, and that functional can close a real gap.", "Spin–orbit coupling takes the ground state's density of states at the Fermi level from 0.08 to 0.12 per eV per atom."]}, "run_times": {"this_property": ["r²SCAN single point with electric field gradients, 2 runs (14 atoms): 42 s (405 k-points) and 1.8 min (756 k-points) on 16 vCPUs (Intel Xeon).", "r²SCAN single point (14 atoms, 405 k-points): 64 s on 16 vCPUs (Intel Xeon).", "Together these used 57 vCPU-minutes."]}}